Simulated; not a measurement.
{"formula": "Ag2RuO2F4", "space_group": "C2/m", "property": "refractive index and optical absorption", "method": {"name": "r²SCAN+rVV10 by independent particles, moved to HSE06's gap, without excitons, local fields, phonons or spin–orbit coupling", "program": "dft"}, "notes": ["The onsets share the error of HSE06's gap. In our tests on 13 compounds of Ru, Rh or Os without moments, to which it gave under 2.3 eV, HSE06's gap was always wider than the measured one, by 0.35 eV on average.", "Coordinates of k are in the reciprocal axes of the conventional cell.", "The remaining notes are on the crystal's structure and ground state.", "r²SCAN+rVV10 puts Cu's and Ag's filled d levels too high, so such a compound's gap is typically 1 to 2 eV too narrow, and can close."], "caution": "Some of these results are doubtful; see the notes after them.", "values": {"refractive_index_at_long_wavelengths": 2.46, "electronic_permittivity": 6.62, "refractive_index_at_589_nm": 3.57, "refractive_index_at_589_nm_by_polarisation": {"along b": 2.11, "at 10° from a": 2.35, "nearly perpendicular to the ab plane": 6.23}, "birefringence_at_long_wavelengths": 1.617, "birefringence_at_589_nm": 4.118, "abbe_number": null, "onset_of_direct_absorption_at_1_per_μm_eV": 2.07, "onset_above_band_gap_eV": 0.1, "onset_of_direct_absorption_at_10_per_μm_eV": 2.13, "direct_absorption_at_589_nm_per_μm": 7.9, "efficiency_of_an_ideal_solar_cell_0.5_μm_thick_by_direct_absorption_percent": 20.1}, "structure": {"cell": {"a": 9.376, "b": 5.679, "c": 5.344, "beta": 120.64}, "sites": [["Ag", "4i", 0.2743, 0, 0.7592], ["Ru", "2a", 0, 0, 0], ["O", "4i", 0.1954, 0, 0.3129], ["F", "8j", 0.0737, 0.2443, 0.8294]], "relaxed_in": "r²SCAN+rVV10", "starting_structure": "a calculated one from the Alexandria database"}, "ground_state": {"method": "r²SCAN+rVV10", "program": "dft", "energy_above_hull_meV_per_atom": 48, "magnetic_order": "none"}, "notes_on_the_results": {"notes": ["The shift to HSE06's gap, of 1.05 eV, is probably set by d or f levels. It would then be false for the other transitions, and this spectrum far from the real one.", "Every transition is moved up by 1.05 eV, which makes the least direct gap 2.07 eV, as in HSE06. The band gap in HSE06 is 1.97 eV, and without phonons nothing is absorbed between the two.", "The transition across r²SCAN+rVV10's least direct gap, at a point near k = (0.13, 0.36, −0.23), is weak: its Kane energy 2|p|²/m is 0.21 eV, as a mean over polarisations. No transition at that point up to 3.0 eV higher has a mean Kane energy of 1 eV. But absorption is strong just above that gap, so the transition across the least direct gap doesn't describe the edge.", "The polarisations' onsets lie close together: their spread, from where one reaches 1 per μm to where all do, is 0.08 eV.", "Up to 9 eV, the mean ε₂, smoothed, has 5 peaks, of which the lowest in energy and the most prominent are 12 at 2.7 eV, 2.8 at 5.1 eV, 3.5 at 7.8 eV and 4.0 at 8.9 eV.", "Light of 589 nm lies above the direct gap, so the index there is the real part of a complex one, which we haven't tested and which can change fast with the wavelength. The mean index rises by 0.1278 from 656 to 486 nm, for an Abbe number of 20.1, which doesn't count, since the crystal absorbs at or near those wavelengths.", "The mean indices, the absorption, its onsets and the efficiency are from n and k averaged over the three principal polarisations, whose permittivities are the eigenvalues of the complex tensor. The electronic permittivity is the mean of those eigenvalues in the static limit, and so needn't be the mean index squared. At 589 nm the three polarisations have indices of 2.11, 2.37 and 6.23, and coefficients 4πk/λ of 0.42, 1.6 and 22 per μm. The principal polarisations aren't all linear here, so their indices differ from those of linear ones, which give the birefringence. Where the polarisations differ much, a real film or powder can be far from their mean, depending on its grains' size and orientation.", "Sunlight (AM1.5G) offers 15.3 mA/cm² above the band gap of 1.97 eV, of which a film 500 nm thick on a mirror, with no reflection at its front, absorbs 13.1 by direct transitions. With only the radiative loss of a perfect absorber with that gap, a film's efficiency would be 20.1%. That is as uncertain as the absorption near the edge.", "At photon energies where a polarisation has a negative ε₁ and an ε₂ under 0.05, it reflects light and hardly absorbs it, so its k counts as zero in the absorption, the onsets and the efficiency.", "The shift exceeds the gap that it corrects, so the strength of the absorption near the edge is uncertain."], "on_the_method": {"known_error": "In our test on pyrite, in which so large a shift was set by d levels, this method put the edge of absorption over 1 eV too high."}}, "run_times": {"this_property": ["HSE06 single point with band energies (9 atoms, 5×5×5 k-mesh, bands at 7 k-points): 29 s on 16 vCPUs (AMD EPYC).", "r²SCAN+rVV10 single point with independent-particle optics, 2 runs (9 atoms, 252 k-points): 23 s (1 k-point for the optics, 18 empty bands) and 4.3 min (33 empty bands) on 4 vCPUs (AMD EPYC).", "Together these used 27 vCPU-minutes."]}}